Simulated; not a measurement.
{"formula": "Au6In2Si", "space_group": "R-3m", "property": "optical response and colour of a metal", "method": {"name": "r²SCAN", "program": "dft", "known_error": "In our tests on 21 metals, its reflectance near 633 nm missed the measured one by 4 percentage points in the median, but by 19 to 28 in copper, TiN and AuAl₂, and in an earlier test by 38 in VN."}, "notes": ["The spectrum is that of independent particles, without local fields or spin–orbit coupling. The free electrons' damping isn't calculated, but taken as 0.1 eV. The transitions between bands are smeared by 0.1 eV, and their lifetimes, which would smooth peaks and dips, are left out.", "A reflectance is a flat surface's at normal incidence, and the colour is that of its mirror reflection in daylight. They and ε are means over polarisations. The film is free-standing and has that mean ε, and the sunlight is AM1.5G. The sphere is far smaller than the wavelength, and a value for a range is a mean over photon energy.", "r²SCAN puts the filled d bands of Au too high, so any transitions from them begin too low, in a true metal by some tenths of an eV.", "The lowest plasmon is taken as the first energy at which ε₁ rises through zero with an ε₂ under 2, or under 5 if that zero is sharp. The strongest peak of energy loss can lie far higher. Over 8 eV ε₁ often grazes zero, so the plasmon can be many eV wide, and another zero could have counted. Its energy hasn't been tested against measurement."], "structure": {"cell": {"a": 6.888, "c": 12.751}, "sites": [["Au", "18h", 0.141, 0.859, 0.5915], ["In", "6c", 0, 0, 0.2234], ["Si", "3a", 0, 0, 0]], "relaxed_in": "r²SCAN", "starting_structure": "a calculated one from the Alexandria database"}, "values": {"unscreened_plasma_energy_of_free_electrons_eV": 5.66, "least_unscreened_plasma_energy_over_polarisations_eV": 5.57, "polarisation_of_plasmon_and_onset": "none, as they are those of the mean ε", "lowest_plasmon_eV": 10.56, "interband_onset_eV": null, "reflectance_percent": {"450 nm": 65, "550 nm": 74, "633 nm": 75, "650 nm": 75}, "permittivity_at_633_nm": {"ε1": -20, "ε2": 21}, "interband_ε2": {"0.5 eV": 92, "0.75 eV": 63, "1 eV": 53, "1.25 eV": 46, "1.5 eV": 38, "2 eV": 19, "3 eV": 9.0, "5 eV": 4.5}, "plasmonic_quality_−ε1/ε2_at_633_nm": 0.94, "colour_CIELAB": {"L*": 89, "a*": 0, "b*": 6, "C*": 6}, "sunlight_absorbed_by_an_opaque_piece_percent": 26, "daylight_through_a_10_nm_film_percent": 23, "width_of_hyperbolic_range_eV": 0.0, "absorption_of_a_small_sphere_in_water_um2_per_um3": {"400 to 700 nm": 16, "700 to 1350 nm": 2.8}, "mean_interband_ε2_from_800_to_2500_nm": 54}, "ground_state": {"method": "r²SCAN", "program": "dft", "energy_above_hull_meV_per_atom": 50, "magnetic_order": "none"}, "notes_on_the_results": {"notes": ["The free electrons' plasma energy is 5.66 eV (5.7 across c and 5.6 along c). With the transitions between bands, the lowest plasmon lies at 10.56 eV, where the mean ε₁ rises through zero and ε₂, with the free electrons' part, is 1.8.", "The mean ε₂ of the transitions between bands is already over 1 at 0.3 eV, the lowest energy that is looked at, so no onset is given. A clear window, in which it stays under 1 just above the plasmon, is looked for only where the plasmon lies under 5 eV.", "At 633 nm, depending on the polarisation, it reflects 73% across c and 81% along c, a contrast of 8 points.", "The absorption of a small sphere of it in water has no strong, clear peak between 0.5 and 5 eV, but rises to 102 μm² per μm³ by 5 eV. The sphere's plasmon needs ε₁ near −3.5 and a small ε₂."]}, "run_times": {"this_property": ["r²SCAN single point with independent-particle optics (9 atoms, 400 k-points, 125 bands, k·p interpolation between the k-points): 73 s on 4 vCPUs (AMD EPYC)."]}}